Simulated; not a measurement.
{"formula": "K2NaGdF6", "space_group": "Fm-3m", "property": "relaxed structure and formation energy", "method": {"name": "r²SCAN", "program": "dft", "known_error": "On oxides and halides in our tests, it missed measured formation enthalpies by 0.07 eV per atom and volumes by 1% on average. Its competing phases and elements may have used any of our builds. Put on one zero, their energies agreed within 0.13 meV per atom in nine of ten, but about one magnetic run in fifty ended in another state."}, "notes": ["A learned potential took the relaxation's first steps, and DFT finished it. No distortion of lower symmetry was looked for, except any that an order of spins or orbitals brings, so the crystal may be unstable against one.", "The hull is built from a list of measured and predicted phases of these elements, in the same method. Most of those were relaxed by a learned potential and then loosely by DFT, which in a few left the potential's cell as it was.", "The formation energy is relative to bcc K, bcc Na, ferromagnetic hcp Gd and F₂ molecules.", "Our list of phases has no other structure of this formula, so none was compared.", "The gap of a halide in r²SCAN is typically 25 to 35% too narrow, by our tests.", "r²SCAN can choose the wrong magnetic order, or give one to a crystal that really has none."], "caution": "Some of these results are doubtful; see the notes after them.", "structure": {"cell": {"a": 8.814}, "sites": [["K", "8c", 0.25, 0.25, 0.25], ["Na", "4a", 0, 0, 0], ["Gd", "4b", 0.5, 0.5, 0.5], ["F", "24e", 0.2511, 0, 0]], "relaxed_in": "r²SCAN", "before_relaxation": {"source": "a calculated one from the Alexandria database", "space_group": "Fm-3m", "cell": {"a": 8.966}, "sites": [["K", "8c", 0.25, 0.25, 0.25], ["Na", "4a", 0, 0, 0], ["Gd", "4b", 0.5, 0.5, 0.5], ["F", "24e", 0.253, 0, 0]]}}, "values": {"formation_energy_eV_per_atom": -3.494, "energy_above_hull_meV_per_atom": 71, "cohesive_energy_eV_per_atom": 4.7, "band_gap_eV": 6.16, "gap_is_direct": true, "least_direct_gap_eV": 6.16, "density_g_per_cm3": 3.61, "volume_Å3_per_atom": 17.12, "magnetic_order": "ferromagnetic", "kind_of_order_is_decided_in_this_method": false, "net_moment_μB_per_formula_unit": 7.0, "dimensions_of_bonding": 3, "is_polar": false, "nearest_neighbours_Å": {"Gd–F": 2.19, "Na–F": 2.21, "K–F": 3.12}, "neighbours": {"K": "12 F at 3.12 Å [KF₁₂ cuboctahedron]", "Na": "6 F at 2.21 Å [NaF₆ octahedron]", "Gd": "6 F at 2.19 Å [GdF₆ octahedron]", "F": "1 Gd at 2.19 Å, 1 Na at 2.21 Å and 4 K at 3.12 Å"}, "shortest_distances_of_other_pairs_Å": {"K–Na": 3.82, "K–Gd": 3.82}, "lowest_mixture_of_other_formulas": [{"formula": "K2GdF5", "space_group": "Pnma", "share_of_atoms": 0.8, "formation_energy_eV_per_atom": -3.719, "structure_is_from": "the Materials Project"}, {"formula": "NaF", "space_group": "Fm-3m", "share_of_atoms": 0.2, "formation_energy_eV_per_atom": -2.951, "structure_is_from": "the Materials Project"}], "energy_above_that_mixture_meV_per_atom": 71}, "notes_on_the_results": {"notes": ["The lowest orders that were compared lie within 1 meV per magnetic atom of each other, so in this method the crystal would order only below about 10 K, if at all, unless other pairs of spins couple more strongly.", "Through its 6 F, Na shares corners with 6 Gd. Through its 6 F, Gd shares corners with 6 Na. That count leaves out K.", "The magnetic order is undecided, since the lowest states are too close to rank with confidence.", "The gap depends on the order: in r²SCAN and on the same k-points, another state, with opposed spins and no net moment, has a gap that is 0.07 eV wider.", "The band gap is direct, at Γ. Both edges of the gap belong to the majority spin."]}, "run_times": {"relaxation_and_ground_state": ["The learned potential PET-OMat, first guess at the structure, which DFT may not use (10 atoms): 7 s on 4 vCPUs (Intel Xeon).", "r²SCAN single point, 5 runs (spin-polarised): from 10 s (10 atoms, 4×4×4 k-mesh, light settings) to 21 s (20 atoms, 32 k-points, light settings) on 4 vCPUs (Intel Xeon), summing to 74 s.", "r²SCAN single point (20 atoms, 108 k-points, spin-polarised): 19 s on 16 vCPUs (Intel Xeon).", "r²SCAN relaxation (10 atoms, 4×4×4 k-mesh, spin-polarised, 5 steps): 19 s on 4 vCPUs (Intel Xeon).", "r²SCAN single point with band energies, 2 runs (10 atoms, 6×6×6 k-mesh, spin-polarised): 16 s (bands at 2 k-points) and 23 s (bands at 32 k-points) on 4 vCPUs (Intel Xeon).", "Together these used 14 vCPU-minutes."]}}